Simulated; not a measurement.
{"material": "amorphous Tm₂O₃ on Si", "family": "amorphous insulators on silicon, germanium and other cubic channels", "design": {"channel": "Si", "host": "Tm", "guest": null, "share": 0.1, "nitrogen": 0}, "what": "one periodic stack of amorphous Tm₂O₃ and Si(001), with two interfaces", "formula": "Tm44O82Si88", "method": "A stack is periodic, with two abrupt interfaces on Si(001), and has no native oxide, interlayer, hydrogen or fixed charge. The insulator has just enough extra anions to take the electrons of the faces' cut bonds. The insulator was melted and quenched between the faces by the learned potential PET-MAD, with every mass set to 25 u, under restraints that keep the channel whole, its back bonds free of anions, the anions apart and the film unpolarised. Then r²SCAN relaxed it for up to about eight steps at one k-point, with the channel's inner planes held, and lined up the two sides by the potentials at their atoms. The insulator's edges are medians over 6 cells of the glass alone, which PET-MAD quenched and r²SCAN relaxed. They are from PBE0 with 1/ε∞ of exact exchange, in one snapshot of PET-MAD's zero-point and 300 K vibrations. The channel's edges are HSE06's at r²SCAN's lattice, with the valence edge raised as spin–orbit coupling raises r²SCAN's. The code is our DFT code, but for the channel's lattice and spin–orbit shift and the glass's ε∞, which are VASP's.", "check_against_measurements": {"summary": "This method failed its check, against internal photoemission from one group on 12 channels and photoemission from seven groups on silicon. Between channels, a change in the insulator's conduction edge over the channel's valence edge was 0.68 eV off (root mean square), where 0.5 was allowed and predicting no change gives 0.70. A change of insulator was 0.69 eV off for electrons, against 0.64, and 0.87 for holes, against 0.92. Without silica, both were about twice as far off as predicting no change. Against internal photoemission, the conduction edges of insulators other than silica lay 0.5 eV too low on silicon, on average, and 0.5 eV too high on germanium. Barriers for holes were 0.7 eV too high on average, and Al₂O₃'s and HfO₂'s on silicon 0.9 to 2.3 eV too high. Nine of the alloy channels weren't compared, SiGe among them. The channel's gap, which the barrier for electrons subtracts, is unchecked, as are the density, the permittivity and the bonds.", "properties": {}}, "known_limit": "Where our DFT code holds a lanthanide's 4f shell in the core, it uses pslibrary's PAW files with an added f projector. That projector was set by agreement with VASP, so a repeat in VASP isn't wholly independent.", "caveats": ["The potential feels no long-range field, and it sets where the ions near the interface end up, and so the interface's dipole. Melting eight pairs again in r²SCAN moved their mean barriers by up to 0.7 eV, and the standard errors leave that out.", "A stack has a gap if r²SCAN gives it over 0.3 eV at its one k-point. The others are averaged in, and the mean is unsound if they are the majority.", "The learned potential treated Tm as Lu. DFT has Tm with its 4f shell in the core, so the edges leave out any 4f levels.", "By our own rule, a cell is partly crystallised if its cations' strongest Bragg peak is over half a perfect crystal's. Glassy ones have 0.15 to 0.4 of it, and some lie between.", "The hybrid's gaps of these glasses can miss those of real films by about 2 eV either way. Silica's is 9.9 eV against a measured 8.9 (Afanas'ev and Stesmans, 2000)."], "this_stack": {"electron_barrier_ev": 1.9, "hole_barrier_ev": 2.639, "r2scan_gap_at_one_k_point_ev": 1.199}, "mean_of_all_stacks": {"electron_barrier_ev": 1.926, "hole_barrier_ev": 2.613, "percent_with_a_gap": 90.0}, "partly_crystallised": false, "strongest_bragg_peak_of_the_cations": 0.426, "mean_atom_of_the_channel_faces": {"bonds_to_insulator_anions": 2.0, "bonds_to_insulator_cations": 0.0, "bonds_along_the_face": 0.0, "share_with_under_four_bonds": 0.0}, "largest_force_left_ev_angstrom": 0.078, "quench_ps": 13.8, "structure_from_learned_potential": {"lattice_angstrom": [[10.88, 0.0, 0.0], [0.0, 10.88, 0.0], [0.0, 0.0, 30.644]], "sites_fractional": [["Si", 0.9948, 0.0444, 0.4439], ["Si", 0.2418, 0.218, 0.4407], ["Si", 0.9872, 0.4658, 0.4448], ["Si", 0.2662, 0.774, 0.4452], ["Si", 0.5006, 0.9549, 0.4539], ["Si", 0.7586, 0.2849, 0.4408], ["Si", 0.5078, 0.5358, 0.4446], ["Si", 0.7376, 0.7171, 0.4461], ["Si", 0.1296, 0.3647, 0.3992], ["Si", 0.3901, 0.1063, 0.4039], ["Si", 0.1137, 0.8831, 0.4044], ["Si", 0.3693, 0.6352, 0.3986], ["Si", 0.6159, 0.3907, 0.399], ["Si", 0.8623, 0.1392, 0.396], ["Si", 0.6316, 0.8639, 0.4018], ["Si", 0.8812, 0.6154, 0.4011], ["Si", 0.9999, 0.2514, 0.3533], ["Si", 0.2504, 0.9977, 0.3574], ["Si", 0.0002, 0.7507, 0.3574], ["Si", 0.2489, 0.4998, 0.3561], ["Si", 0.499, 0.2476, 0.3575], ["Si", 0.7464, 0.9975, 0.3559], ["Si", 0.5016, 0.7515, 0.3546], ["Si", 0.7505, 0.5019, 0.3545], ["Si", 0.125, 0.125, 0.3106], ["Si", 0.375, 0.375, 0.3106], ["Si", 0.125, 0.625, 0.3106], ["Si", 0.375, 0.875, 0.3106], ["Si", 0.625, 0.125, 0.3106], ["Si", 0.875, 0.375, 0.3106], ["Si", 0.625, 0.625, 0.3106], ["Si", 0.875, 0.875, 0.3106], ["Si", 0.0, 0.0, 0.2663], ["Si", 0.25, 0.25, 0.2663], ["Si", 0.0, 0.5, 0.2663], ["Si", 0.25, 0.75, 0.2663], ["Si", 0.5, 0.0, 0.2663], ["Si", 0.75, 0.25, 0.2663], ["Si", 0.5, 0.5, 0.2663], ["Si", 0.75, 0.75, 0.2663], ["Si", 0.125, 0.375, 0.2219], ["Si", 0.375, 0.125, 0.2219], ["Si", 0.125, 0.875, 0.2219], ["Si", 0.375, 0.625, 0.2219], ["Si", 0.625, 0.375, 0.2219], ["Si", 0.875, 0.125, 0.2219], ["Si", 0.625, 0.875, 0.2219], ["Si", 0.875, 0.625, 0.2219], ["Si", 0.0, 0.25, 0.1775], ["Si", 0.25, 0.0, 0.1775], ["Si", 0.0, 0.75, 0.1775], ["Si", 0.25, 0.5, 0.1775], ["Si", 0.5, 0.25, 0.1775], ["Si", 0.75, 0.0, 0.1775], ["Si", 0.5, 0.75, 0.1775], ["Si", 0.75, 0.5, 0.1775], ["Si", 0.125, 0.125, 0.1331], ["Si", 0.375, 0.375, 0.1331], ["Si", 0.125, 0.625, 0.1331], ["Si", 0.375, 0.875, 0.1331], ["Si", 0.625, 0.125, 0.1331], ["Si", 0.875, 0.375, 0.1331], ["Si", 0.625, 0.625, 0.1331], ["Si", 0.875, 0.875, 0.1331], ["Si", 0.9986, 0.0027, 0.0877], ["Si", 0.2389, 0.2575, 0.0885], ["Si", 0.9957, 0.506, 0.0881], ["Si", 0.2483, 0.7467, 0.0883], ["Si", 0.4947, 0.0075, 0.0889], ["Si", 0.7441, 0.2507, 0.0873], ["Si", 0.4989, 0.5008, 0.0866], ["Si", 0.7447, 0.7525, 0.0891], ["Si", 0.1157, 0.3834, 0.0417], ["Si", 0.3565, 0.1259, 0.0456], ["Si", 0.1131, 0.862, 0.0449], ["Si", 0.3701, 0.6228, 0.0411], ["Si", 0.612, 0.3661, 0.0402], ["Si", 0.8719, 0.1298, 0.0426], ["Si", 0.6218, 0.8823, 0.0458], ["Si", 0.8631, 0.6257, 0.0439], ["Si", 0.9642, 0.2833, 0.9981], ["Si", 0.2471, 0.9782, 0.0038], ["Si", 0.9679, 0.7628, 0.9974], ["Si", 0.2637, 0.4798, 0.9954], ["Si", 0.4564, 0.2582, 0.9966], ["Si", 0.7708, 0.9806, 0.9997], ["Si", 0.4733, 0.7809, 0.0031], ["Si", 0.7502, 0.4875, 0.9997], ["Tm", 0.3798, 0.1602, 0.5883], ["O", 0.9262, 0.6485, 0.6824], ["O", 0.008, 0.7032, 0.9524], ["O", 0.0694, 0.8791, 0.5356], ["Tm", 0.0023, 0.7133, 0.5075], ["O", 0.6797, 0.8075, 0.8702], ["O", 0.0222, 0.2631, 0.8153], ["O", 0.8113, 0.9803, 0.8182], ["O", 0.8754, 0.4352, 0.7581], ["O", 0.4772, 0.1848, 0.9497], ["Tm", 0.1846, 0.2689, 0.7027], ["Tm", 0.7908, 0.5467, 0.5969], ["O", 0.2209, 0.1975, 0.8727], ["O", 0.1691, 0.7732, 0.874], ["Tm", 0.0183, 0.5169, 0.7967], ["O", 0.5792, 0.0532, 0.8772], ["Tm", 0.5435, 0.3433, 0.5249], ["O", 0.3055, 0.2744, 0.4829], ["Tm", 0.1035, 0.0871, 0.5311], ["O", 0.5319, 0.7758, 0.9536], ["O", 0.377, 0.8659, 0.4659], ["O", 0.3017, 0.8421, 0.6996], ["O", 0.6382, 0.6568, 0.7231], ["Tm", 0.7831, 0.2951, 0.7926], ["O", 0.925, 0.6873, 0.7935], ["Tm", 0.2796, 0.8403, 0.5445], ["O", 0.8638, 0.1433, 0.754], ["O", 0.9475, 0.684, 0.5728], ["O", 0.98, 0.896, 0.6618], ["O", 0.7006, 0.5404, 0.9527], ["Tm", 0.9835, 0.0657, 0.8025], ["O", 0.1488, 0.4083, 0.7543], ["Tm", 0.0857, 0.6135, 0.6211], ["O", 0.8384, 0.2032, 0.5833], ["Tm", 0.0036, 0.7776, 0.7358], ["Tm", 0.6806, 0.2729, 0.6178], ["O", 0.5842, 0.962, 0.4979], ["O", 0.5769, 0.1738, 0.5634], ["O", 0.3744, 0.9939, 0.6298], ["Tm", 0.2668, 0.5446, 0.7232], ["O", 0.5614, 0.8511, 0.6765], ["O", 0.4449, 0.484, 0.4882], ["O", 0.3833, 0.3507, 0.5653], ["Tm", 0.7761, 0.0497, 0.8821], ["O", 0.8092, 0.2439, 0.8708], ["O", 0.6642, 0.4239, 0.5693], ["Tm", 0.4691, 0.2415, 0.7604], ["O", 0.4095, 0.6069, 0.7686], ["O", 0.6306, 0.1719, 0.792], ["O", 0.1394, 0.0752, 0.7009], ["Tm", 0.5119, 0.4997, 0.8166], ["O", 0.4796, 0.0567, 0.7318], ["Tm", 0.1711, 0.9619, 0.8941], ["O", 0.9649, 0.4663, 0.8802], ["O", 0.0525, 0.0596, 0.6002], ["Tm", 0.4782, 0.7803, 0.7382], ["O", 0.217, 0.5293, 0.5814], ["Tm", 0.1815, 0.9639, 0.6462], ["Tm", 0.4984, 0.8819, 0.8428], ["Tm", 0.6036, 0.659, 0.903], ["O", 0.7034, 0.7136, 0.61], ["O", 0.6181, 0.6317, 0.4612], ["O", 0.4571, 0.7881, 0.5691], ["O", 0.3693, 0.983, 0.8897], ["Tm", 0.6927, 0.0275, 0.7535], ["O", 0.014, 0.2359, 0.9527], ["Tm", 0.912, 0.4489, 0.6902], ["O", 0.4569, 0.6765, 0.8558], ["O", 0.7256, 0.4405, 0.6604], ["O", 0.1886, 0.515, 0.8401], ["O", 0.8713, 0.8755, 0.9868], ["Tm", 0.414, 0.1827, 0.8804], ["O", 0.9538, 0.4575, 0.6165], ["Tm", 0.7724, 0.7942, 0.8059], ["O", 0.3657, 0.3721, 0.9842], ["Tm", 0.1019, 0.6036, 0.9036], ["O", 0.2087, 0.7184, 0.4902], ["O", 0.3755, 0.897, 0.9908], ["O", 0.6656, 0.5042, 0.8614], ["Tm", 0.2656, 0.6956, 0.819], ["O", 0.7133, 0.0243, 0.9528], ["O", 0.6001, 0.8662, 0.7833], ["Tm", 0.2168, 0.3194, 0.8129], ["O", 0.0885, 0.9301, 0.7729], ["Tm", 0.5188, 0.9848, 0.9411], ["O", 0.3802, 0.3736, 0.7115], ["O", 0.7243, 0.0896, 0.6789], ["Tm", 0.2653, 0.9874, 0.7491], ["O", 0.8741, 0.3719, 0.4574], ["O", 0.1831, 0.0124, 0.9587], ["O", 0.0499, 0.52, 0.4891], ["Tm", 0.2297, 0.4215, 0.5232], ["O", 0.9249, 0.0472, 0.4911], ["O", 0.6022, 0.402, 0.7648], ["Tm", 0.9426, 0.8879, 0.5917], ["O", 0.8207, 0.8694, 0.7353], ["O", 0.7667, 0.937, 0.5694], ["Tm", 0.9226, 0.0802, 0.6899], ["Tm", 0.0208, 0.2713, 0.6052], ["O", 0.9862, 0.2641, 0.6772], ["O", 0.2086, 0.7879, 0.6106], ["Tm", 0.5321, 0.0483, 0.6673], ["Tm", 0.6423, 0.8054, 0.5481], ["O", 0.1469, 0.6571, 0.762], ["O", 0.853, 0.3837, 0.9808], ["O", 0.8001, 0.752, 0.4933], ["O", 0.1248, 0.1231, 0.4566], ["O", 0.2757, 0.1814, 0.7674], ["Tm", 0.7935, 0.4177, 0.9031], ["O", 0.3556, 0.8624, 0.7945], ["O", 0.2184, 0.5312, 0.9498], ["O", 0.6847, 0.2387, 0.4837], ["O", 0.42, 0.3247, 0.8281], ["O", 0.9959, 0.0502, 0.8745], ["Tm", 0.5668, 0.4882, 0.7028], ["Tm", 0.4068, 0.7769, 0.6371], ["Tm", 0.0287, 0.2456, 0.8854], ["O", 0.2838, 0.0336, 0.5444], ["O", 0.1104, 0.2792, 0.544], ["O", 0.5021, 0.2353, 0.6445], ["O", 0.4151, 0.5898, 0.6658], ["Tm", 0.3269, 0.4281, 0.6283], ["Tm", 0.7443, 0.1008, 0.5323], ["O", 0.1624, 0.4859, 0.6685], ["Tm", 0.7449, 0.7615, 0.6796], ["O", 0.2308, 0.2524, 0.6327]]}, "structure_after_r2scan": {"lattice_angstrom": [[10.88, 0.0, 0.0], [0.0, 10.88, 0.0], [0.0, 0.0, 30.644]], "sites_fractional": [["Si", 0.0034, 0.0456, 0.4424], ["Si", 0.2498, 0.2177, 0.4404], ["Si", 0.9944, 0.4656, 0.444], ["Si", 0.2702, 0.7748, 0.4442], ["Si", 0.5026, 0.9557, 0.4522], ["Si", 0.765, 0.2884, 0.4383], ["Si", 0.5087, 0.5371, 0.4433], ["Si", 0.7412, 0.7151, 0.4457], ["Si", 0.1355, 0.3644, 0.3991], ["Si", 0.3945, 0.1063, 0.4028], ["Si", 0.1169, 0.8831, 0.4041], ["Si", 0.372, 0.6371, 0.3976], ["Si", 0.6173, 0.3913, 0.3983], ["Si", 0.8677, 0.1394, 0.3955], ["Si", 0.6354, 0.8632, 0.4017], ["Si", 0.8858, 0.6151, 0.401], ["Si", 0.0032, 0.2535, 0.3529], ["Si", 0.2525, 0.9988, 0.3568], ["Si", 0.0017, 0.7516, 0.357], ["Si", 0.2507, 0.501, 0.3555], ["Si", 0.5006, 0.2484, 0.3567], ["Si", 0.7486, 0.9985, 0.3557], ["Si", 0.5043, 0.7532, 0.354], ["Si", 0.7519, 0.5034, 0.3542], ["Si", 0.125, 0.125, 0.3106], ["Si", 0.375, 0.375, 0.3106], ["Si", 0.125, 0.625, 0.3106], ["Si", 0.375, 0.875, 0.3106], ["Si", 0.625, 0.125, 0.3106], ["Si", 0.875, 0.375, 0.3106], ["Si", 0.625, 0.625, 0.3106], ["Si", 0.875, 0.875, 0.3106], ["Si", 0.0, 0.0, 0.2663], ["Si", 0.25, 0.25, 0.2663], ["Si", 0.0, 0.5, 0.2663], ["Si", 0.25, 0.75, 0.2663], ["Si", 0.5, 0.0, 0.2663], ["Si", 0.75, 0.25, 0.2663], ["Si", 0.5, 0.5, 0.2663], ["Si", 0.75, 0.75, 0.2663], ["Si", 0.125, 0.375, 0.2219], ["Si", 0.375, 0.125, 0.2219], ["Si", 0.125, 0.875, 0.2219], ["Si", 0.375, 0.625, 0.2219], ["Si", 0.625, 0.375, 0.2219], ["Si", 0.875, 0.125, 0.2219], ["Si", 0.625, 0.875, 0.2219], ["Si", 0.875, 0.625, 0.2219], ["Si", 0.0, 0.25, 0.1775], ["Si", 0.25, 0.0, 0.1775], ["Si", 0.0, 0.75, 0.1775], ["Si", 0.25, 0.5, 0.1775], ["Si", 0.5, 0.25, 0.1775], ["Si", 0.75, 0.0, 0.1775], ["Si", 0.5, 0.75, 0.1775], ["Si", 0.75, 0.5, 0.1775], ["Si", 0.125, 0.125, 0.1331], ["Si", 0.375, 0.375, 0.1331], ["Si", 0.125, 0.625, 0.1331], ["Si", 0.375, 0.875, 0.1331], ["Si", 0.625, 0.125, 0.1331], ["Si", 0.875, 0.375, 0.1331], ["Si", 0.625, 0.625, 0.1331], ["Si", 0.875, 0.875, 0.1331], ["Si", 0.0021, 0.9996, 0.0882], ["Si", 0.2426, 0.2545, 0.0888], ["Si", 0.9993, 0.5029, 0.0883], ["Si", 0.2508, 0.7452, 0.0884], ["Si", 0.4979, 0.0048, 0.0892], ["Si", 0.7468, 0.2487, 0.088], ["Si", 0.5007, 0.499, 0.0872], ["Si", 0.7486, 0.7503, 0.0893], ["Si", 0.1209, 0.3799, 0.042], ["Si", 0.3623, 0.1238, 0.046], ["Si", 0.1187, 0.8618, 0.0448], ["Si", 0.3741, 0.6213, 0.0415], ["Si", 0.6162, 0.3652, 0.0414], ["Si", 0.8766, 0.1273, 0.044], ["Si", 0.6265, 0.8809, 0.046], ["Si", 0.8699, 0.6248, 0.0444], ["Si", 0.9694, 0.2785, 0.9995], ["Si", 0.2556, 0.9764, 0.0041], ["Si", 0.9764, 0.7597, 0.9975], ["Si", 0.2702, 0.4759, 0.9966], ["Si", 0.4644, 0.2566, 0.9981], ["Si", 0.7796, 0.978, 0.001], ["Si", 0.4801, 0.7779, 0.0034], ["Si", 0.7567, 0.4852, 0.002], ["Tm", 0.4082, 0.1576, 0.5864], ["O", 0.9621, 0.6448, 0.6842], ["O", 0.0178, 0.7028, 0.9519], ["O", 0.0793, 0.8766, 0.5349], ["Tm", 0.0114, 0.7123, 0.5055], ["O", 0.7015, 0.8089, 0.873], ["O", 0.0412, 0.2643, 0.8161], ["O", 0.8351, 0.9775, 0.8198], ["O", 0.8958, 0.4321, 0.7583], ["O", 0.4916, 0.184, 0.9514], ["Tm", 0.205, 0.262, 0.7019], ["Tm", 0.8109, 0.5519, 0.5953], ["O", 0.2412, 0.1888, 0.8717], ["O", 0.1909, 0.7695, 0.874], ["Tm", 0.04, 0.5091, 0.7976], ["O", 0.5982, 0.053, 0.8789], ["Tm", 0.5569, 0.3521, 0.5223], ["O", 0.3157, 0.2677, 0.4833], ["Tm", 0.1124, 0.0848, 0.5308], ["O", 0.5414, 0.7715, 0.9542], ["O", 0.3775, 0.8698, 0.4657], ["O", 0.3354, 0.8215, 0.703], ["O", 0.6689, 0.6569, 0.7235], ["Tm", 0.8074, 0.2913, 0.7943], ["O", 0.9507, 0.6828, 0.7963], ["Tm", 0.2887, 0.8287, 0.5451], ["O", 0.8888, 0.1392, 0.7546], ["O", 0.9695, 0.6775, 0.5711], ["O", 0.9521, 0.8907, 0.6588], ["O", 0.7107, 0.5356, 0.9543], ["Tm", 0.0077, 0.0617, 0.8029], ["O", 0.171, 0.404, 0.7534], ["Tm", 0.1062, 0.6126, 0.6218], ["O", 0.8511, 0.2165, 0.5803], ["Tm", 0.0289, 0.7712, 0.7393], ["Tm", 0.6953, 0.284, 0.6149], ["O", 0.5852, 0.965, 0.4964], ["O", 0.5957, 0.1845, 0.5603], ["O", 0.4034, 0.9908, 0.6304], ["Tm", 0.29, 0.542, 0.7222], ["O", 0.588, 0.8478, 0.6762], ["O", 0.4421, 0.4874, 0.487], ["O", 0.3986, 0.3482, 0.5638], ["Tm", 0.7961, 0.0453, 0.8836], ["O", 0.8295, 0.2404, 0.8711], ["O", 0.675, 0.4357, 0.5678], ["Tm", 0.4902, 0.2385, 0.7598], ["O", 0.436, 0.6001, 0.768], ["O", 0.6538, 0.1711, 0.7923], ["O", 0.1586, 0.0604, 0.6969], ["Tm", 0.5354, 0.494, 0.8172], ["O", 0.5014, 0.0506, 0.7329], ["Tm", 0.192, 0.9598, 0.8937], ["O", 0.9811, 0.4637, 0.8803], ["O", 0.0473, 0.0615, 0.5987], ["Tm", 0.5082, 0.7759, 0.7393], ["O", 0.2397, 0.531, 0.5812], ["Tm", 0.2063, 0.9915, 0.6339], ["Tm", 0.5192, 0.8803, 0.844], ["Tm", 0.624, 0.6572, 0.9043], ["O", 0.7436, 0.73, 0.6072], ["O", 0.6219, 0.629, 0.4608], ["O", 0.4698, 0.785, 0.5694], ["O", 0.3896, 0.9809, 0.8913], ["Tm", 0.717, 0.0241, 0.7554], ["O", 0.0112, 0.2331, 0.9526], ["Tm", 0.9326, 0.4471, 0.6904], ["O", 0.4803, 0.6745, 0.8555], ["O", 0.7453, 0.4455, 0.6591], ["O", 0.2103, 0.5096, 0.841], ["O", 0.8777, 0.8714, 0.9876], ["Tm", 0.4365, 0.1801, 0.8809], ["O", 0.9715, 0.4595, 0.6165], ["Tm", 0.7962, 0.7897, 0.8081], ["O", 0.3724, 0.3688, 0.9847], ["Tm", 0.1166, 0.6026, 0.9031], ["O", 0.2167, 0.7134, 0.489], ["O", 0.3823, 0.8933, 0.9908], ["O", 0.6851, 0.4993, 0.8638], ["Tm", 0.2895, 0.6921, 0.8194], ["O", 0.7269, 0.0249, 0.9538], ["O", 0.6245, 0.864, 0.7857], ["Tm", 0.2382, 0.3142, 0.8122], ["O", 0.1157, 0.9252, 0.7741], ["Tm", 0.5333, 0.9826, 0.943], ["O", 0.4016, 0.3681, 0.7111], ["O", 0.7456, 0.0864, 0.6826], ["Tm", 0.2901, 0.978, 0.746], ["O", 0.8791, 0.3743, 0.4568], ["O", 0.1944, 0.0121, 0.9585], ["O", 0.0586, 0.5177, 0.4883], ["Tm", 0.2442, 0.4226, 0.5224], ["O", 0.9354, 0.0493, 0.4901], ["O", 0.6249, 0.3988, 0.7653], ["Tm", 0.9393, 0.8802, 0.5902], ["O", 0.8472, 0.8645, 0.7399], ["O", 0.771, 0.9485, 0.5661], ["Tm", 0.9422, 0.0754, 0.6889], ["Tm", 0.0333, 0.2732, 0.6042], ["O", 0.0081, 0.2621, 0.6765], ["O", 0.2236, 0.7949, 0.6128], ["Tm", 0.5575, 0.0459, 0.6684], ["Tm", 0.6513, 0.8127, 0.5459], ["O", 0.1706, 0.6497, 0.7635], ["O", 0.8597, 0.3811, 0.9838], ["O", 0.8032, 0.7503, 0.4934], ["O", 0.134, 0.1223, 0.456], ["O", 0.2939, 0.1758, 0.7652], ["Tm", 0.8134, 0.4106, 0.906], ["O", 0.3785, 0.8601, 0.7955], ["O", 0.2252, 0.5249, 0.9505], ["O", 0.6912, 0.2427, 0.4812], ["O", 0.44, 0.3195, 0.8276], ["O", 0.0162, 0.049, 0.8752], ["Tm", 0.5909, 0.4912, 0.7038], ["Tm", 0.4247, 0.7767, 0.6391], ["Tm", 0.0502, 0.243, 0.8863], ["O", 0.2834, 0.0232, 0.5551], ["O", 0.1253, 0.2785, 0.5437], ["O", 0.5228, 0.2319, 0.6424], ["O", 0.4393, 0.5828, 0.6646], ["Tm", 0.3494, 0.4217, 0.6278], ["Tm", 0.7622, 0.1111, 0.5297], ["O", 0.186, 0.4746, 0.6668], ["Tm", 0.7783, 0.7713, 0.6793], ["O", 0.2532, 0.2321, 0.6315]]}, "definitions": "The barrier for holes is the channel's valence edge less the insulator's, and that for electrons is the insulator's conduction edge less the channel's. By our own rule, the glass's valence edge passes over one filled level for every 20 anions, which in oxides usually puts it 0.2 to 0.7 eV under the highest, and with nitrogen can put it further. Its conduction edge passes over up to as many empty levels that are spread over fewer than ten atoms.", "run_times": ["r²SCAN and HSE06 on the channel's crystal in our DFT code (8 atoms): 26 s on 16 vCPUs (Intel Xeon).", "melt, quench and vibrations of the glass with PET-MAD, 6 runs (100 atoms): 1,040 to 2,305 s each on 4 vCPUs (AMD EPYC, Intel Xeon).", "r²SCAN relaxation of the glass in our DFT code, 6 runs (100 atoms): 101 to 878 s each on 16 vCPUs (AMD EPYC, Intel Xeon).", "levels of the glass in our DFT code, once with HSE06 and twice with dielectric-dependent PBE0, 6 runs (100 atoms): 205 to 472 s each on 16 vCPUs (AMD EPYC, Intel Xeon).", "melt and quench of the insulator on the channel with PET-MAD, 10 runs (214 atoms): 409 to 1,300 s each on 16 vCPUs (AMD EPYC, Intel Xeon).", "r²SCAN relaxation of the stack in our DFT code, 10 runs (214 atoms): 147 to 475 s each on 16 vCPUs (AMD EPYC, Intel Xeon)."]}